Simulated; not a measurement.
{"formula": "YCrO4", "space_group": "I4_1/a", "property": "band gap and magnetic moments under pressure", "method": {"name": "r²SCAN+U (U = 1 eV on Cr), from cells of slightly less and more volume with the shape and atoms relaxed, at 0 K", "program": "dft", "known_error": "In our tests of r²SCAN on nine mostly stiff crystals without moments, the gap's dE/d ln V was on average 1.0 eV from the measured one and its dE/dP 7 meV per GPa, though a soft crystal's error per GPa can be many times that, and those tests say nothing of a magnet's slopes."}, "notes": ["The remaining notes are on the crystal's structure and ground state.", "A real form can lie above another if it is made at high pressure or temperature. DFT can also misrank two forms, as r²SCAN puts rutile above anatase, and hcp Co above bcc.", "r²SCAN+U can choose the wrong magnetic order, or give one to a crystal that really has none."], "caution": "Some of these results are doubtful; see the notes after them.", "values": {"gap_slope_with_pressure_meV_per_GPa": -2.2, "gap_slope_with_log_volume_eV": 0.34, "least_direct_gap_slope_with_log_volume_eV": 0.28, "log_moment_slope_with_log_volume": 0.3, "hydrostatic_bulk_modulus_GPa": 155}, "measured": ["The measured bulk modulus is 151 GPa, at room temperature, by high-pressure x-ray diffraction, on a powder (Errandonea et al., arXiv:1201.5249, 2012).", "A bulk modulus that is fitted to volumes under pressure depends on how fast the fit lets it rise with pressure, and can be off by several per cent. At room temperature it also tends to lie below its value at 0 K.", "Measured: bulk modulus 151 GPa (powder, XRD in diamond-anvil cell)."], "structure": {"origin_choice": 2, "cell": {"a": 5.002, "c": 11.254}, "sites": [["Y", "4a", 0, 0.25, 0.125], ["Cr", "4b", 0, 0.25, 0.625], ["O", "16f", 0.1428, 0.0069, 0.2976]], "relaxed_in": "r²SCAN+U (U = 1 eV on Cr)", "starting_structure": "a calculated one from the Materials Project"}, "ground_state": {"method": "r²SCAN+U", "program": "dft", "energy_above_hull_meV_per_atom": 10, "band_gap_eV": 0.51, "magnetic_order": "antiferromagnetic", "kind_of_order_is_decided_in_this_method": false}, "notes_on_the_results": {"notes": ["With 2% less and more volume (steps of 0.02 in ln V), and the shape and atoms relaxed, in the same magnetic order, the pressure changes by +3.25 and −2.94 GPa, which is a bulk modulus of 155 GPa. Each 1% of volume changes a by 0.27% and c by 0.45%.", "The r²SCAN+U gap changes by −7 meV when squeezed and by +7 meV when stretched, so dE/d ln V is 0.34 eV and dE/dP is −2.2 meV per GPa.", "The least direct gap changes by −7 meV when squeezed and by +4 meV when stretched, so its dE/d ln V is 0.28 eV and its dE/dP is −1.8 meV per GPa.", "The integral of the spin density's size, which is 0.21 μB per atom, changes by −0.61% when squeezed and by +0.59% when stretched, so d ln m/d ln V is 0.30.", "A slope of under 1 eV in the volume is within the method's error, so even its sign is unsure.", "The remaining notes are on the crystal's structure and ground state.", "The crystal lies 10 meV per atom above another structure of this formula, a measured one (COD 1008143) in space group I4_1/amd.", "The magnetic order is undecided, since the lowest states are too close to rank with confidence.", "The gap depends on the order: in r²SCAN+U and on the same k-points, another state, with a net moment of 1.0 μB per formula unit, has a gap that is 0.28 eV narrower.", "In our tests on oxides of tetravalent or pentavalent Cr, so narrow a gap in r²SCAN with a U was typically a quarter of HSE06's. So it may be several times too narrow, though the only one that we could set against measurement was too wide."]}, "run_times": {"this_property": ["r²SCAN+U relaxation in a fixed cell, 5 runs (12 atoms, 256 k-points, spin-polarised): from 11 s (1 step) to 36 s (4 steps) on 16 vCPUs (AMD EPYC), summing to 1.7 min.", "r²SCAN+U single point with band energies, 3 runs (12 atoms, 256 k-points, bands at 25 k-points, spin-polarised): 12 to 13 s each on 16 vCPUs (AMD EPYC), summing to 38 s.", "Together these used 38 vCPU-minutes."]}}